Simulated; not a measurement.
{"formula": "CuInTiSe3", "space_group": "P2_1/m", "property": "orbital make-up of the electronic states", "method": {"name": "r²SCAN, with Löwdin's projections of the states", "program": "our DFT code", "known_error": "In our tests on 61 crystals, our DFT code and VASP agreed within 0.05 eV on a centre and 1 point on a share nine times in ten, but another choice of orbitals often changes a share by 10 to 60% of itself, and typically moves a centre by 0.1 eV, or by 0.3 for an early metal's d and 0.7 for a metal's p."}, "notes": ["Our DFT code projects the states on free atoms' orbitals, made orthogonal by Löwdin's method, and our own script averages over energy, so counts and shares are approximate.", "A shell's centre is the mean energy of the middle 80% of its filled states, over all its element's atoms, and its marks are the means around their 10% and 90% points. Its count includes its share of the bonds, so a formally empty shell has one too.", "Energies are from the Fermi level, and states are counted down to −12 eV, or −17 for In 5s, In 5p, Ti 3d and Se 4p. A shell may have gaps between its marks, so its centre is a mean and needn't be a level. Weight in a distant band can pull a mark far out, and the centre too.", "Densities of states are of both spins, and are converged to about 5%, except beside narrow peaks and in dips. Those at the Fermi level are averaged over about 0.1 eV, so beside a steep edge they take in its tail.", "The rest of the states lies in shells that aren't named, such as most elements' outer s, or in no orbital, as between the atoms. Most metals' empty p shells aren't projected on, so their neighbours' counts and shares take in part of that weight.", "These states are calculated without spin–orbit coupling, which would split In 5p and Se 4p.", "The remaining notes are on the crystal's structure and ground state.", "r²SCAN puts Cu's and Ag's filled d levels too high, so such a compound's gap is typically 0.6 to 1.1 eV too narrow, and can close."], "structure": {"cell": {"a": 8.311, "b": 3.734, "c": 9.339, "beta": 111.21}, "sites": [["Cu", "2e", 0.0787, 0.25, 0.101], ["In", "2e", 0.2413, 0.25, 0.7532], ["Ti", "2e", 0.6966, 0.25, 0.668], ["Se", "2e", 0.1033, 0.25, 0.364], ["Se", "2e", 0.5367, 0.25, 0.3645], ["Se", "2e", 0.7611, 0.25, 0.9497]], "relaxed_in": "r²SCAN", "starting_structure": "a calculated one from the Alexandria database"}, "values": {"filled_shells": {"Cu 3d": {"electrons_per_atom": 9.7, "centre_eV": -3.0, "lower_mark_eV": -4.5, "upper_mark_eV": -1.6}, "In 5s": {"electrons_per_atom": 1.8, "centre_eV": -3.78, "lower_mark_eV": -6.4, "upper_mark_eV": -1.1}, "In 5p": {"electrons_per_atom": 1.0, "centre_eV": null, "lower_mark_eV": null, "upper_mark_eV": -1.9}, "Ti 3d": {"electrons_per_atom": 2.7, "centre_eV": -3.01, "lower_mark_eV": -7.2, "upper_mark_eV": -1.0}, "Se 4p": {"electrons_per_atom": 4.6, "centre_eV": -3.62, "lower_mark_eV": -5.8, "upper_mark_eV": -1.4}}, "states_at_the_fermi_level_per_eV_per_atom": 0.041, "mean_states_per_eV_per_atom_in_ranges_from_the_fermi_level": {"−1.5 to 0 eV": 0.38, "−0.3 to 0 eV": 0.047, "0 to 0.3 eV": 0.18, "0 to 1.5 eV": 0.69}, "shares_at_the_fermi_level_percent": {"Ti 3d": 69, "Se 4p": 17, "In 5s": 5, "In 5p": 2, "Cu 3d": 2, "the rest": 4}, "states_at_the_fermi_level_per_eV_per_atom_of_its_element": {"Cu 3d": 0.005, "In 5s": 0.011, "In 5p": 0.006, "Ti 3d": 0.17, "Se 4p": 0.014}}, "ground_state": {"method": "r²SCAN", "program": "our DFT code", "energy_above_hull_meV_per_atom": 70, "magnetic_order": "none"}, "notes_on_the_results": {"notes": ["Part of In 5p lies far down, among the s bands, which pull its lower mark down to −13.9 eV, and can pull its centre too, which comes out at −5.85 eV, so neither is given as a value.", "Within 1.5 eV of the Fermi level the density of states, per eV and atom and averaged over about 0.1 eV, is highest (1.28) at +0.55 eV. It stays above half of that from +0.43 to +1.18 eV. Within 1.5 eV of the Fermi level it is lowest (0.030) at −0.05 eV."]}, "run_times": {"this_property": ["Our DFT code, r²SCAN single point with density of states (12 atoms, 200 k-points, 1,296-point k-mesh for the density of states): 53 s on 16 vCPUs (AMD EPYC)."]}}